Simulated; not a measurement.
{"property": "core-level binding energies and their shifts (XPS)", "surface": "fluorinated monoclinic HfO₂(-111), with 18.3 F per nm²", "species": "AlMe2(OiPr) (isopropoxodimethylaluminium), adsorbed whole. Its O is bonded to 1 Hf of the surface; its Al is bonded to 1 F of the surface; 1 of its C is bonded to 1 Hf of the surface. Within the slab 2 Hf–O and 4 Hf–F bonds opened and 1 Hf–F bond formed.", "structure_from": "r²SCAN+rVV10 in our DFT code relaxed it, after a search with a learned potential. It's the lowest structure found in which the adsorbate stays whole, and its reactions, which may lead lower, weren't searched for. In that functional it lies at -2.20 eV from the clean slab and the free adsorbate.", "series": ["Core levels after adsorption of compounds of Al on fluorinated monoclinic HfO₂(-111), with 18.3 F per nm², changing the ligands", "Core levels after adsorption of AlMe2(OiPr) on fluorinated crystalline oxides, changing the oxide", "Core levels after adsorption of AlMe2(OiPr) on monoclinic HfO₂(-111), changing how the surface is ended"], "slab": "The slab was cut from the bulk crystal, with 3 trilayers, of which the lowest is held. Some of the top layer's O were each exchanged for two F, at places that were sought with the learned potential PET-MAD and ranked in r²SCAN+rVV10. That layer is an oxyfluoride, with about a quarter of the F below the surface. Its back has the same ending, which is held too. Here its cell has 48 F, 36 Hf, 49 O, Al, 5 C and 13 H in all, on 1.31 nm², which makes 0.76 of the added species per nm². The clean face is metastable, as a rearranged form of a slab of 132 atoms lies about 2.0 eV lower in r²SCAN+rVV10.", "definition": "A binding energy is the energy that takes one electron out of that atom's core shell, with the other electrons relaxed and the nuclei held, as in the main line of an X-ray photoelectron spectrum (XPS). It counts from the clean face's vacuum level, with the substrate's own lines held where they are on the clean face, as spectra are aligned in practice. A measured spectrum counts from the sample's Fermi level, and so lies several eV lower, so it's the distances between the lines here, the substrate's included, that compare with one. A shift is this line less the other, so that a positive one is a higher binding energy. Its initial-state part is the change in the depth of the shell's Kohn–Sham level without a hole, and its final-state part is the rest, which is negative where the hole is better screened. Satellites, multiplets and vibrations are left out.", "method": "Plane-wave PAW DFT in VASP 6.6.1, in r²SCAN, HSE06 and PBEsol, all on that one structure, with a cutoff of 450 eV, real-space projectors, Gaussian smearing of 0.05 eV, the Γ point, and the Coulomb kernel cut off across the vacuum. The PAW files are F, Hf_sv_GW, O, Al_GW, C and H. Each energy is the difference of two self-consistent total energies, with and without the hole (ΔSCF). The hole is spherical and has no spin, and the rest of the core is frozen. The runs have no spin. The electron leaves the slab. Our own classical correction turns the thin slab, with a hole in every cell, into a thick solid with one hole. It treats the hole as a charge in a layered dielectric (after Komsa and Pasquarello, Phys. Rev. Lett. 110, 095505, 2013), whose permittivity is the slab's own answer to a field in r²SCAN. With a hole the bands' fillings are held, with few or no empty bands, so VASP's warnings of too few bands and of their order are expected. The energy is minimised until a step gains under 3 meV, or for at most 16 steps (twice, if those still gain over 30), in PBEsol from the ground state's orbitals, and then in each other functional from the last one's. That aims at the state which grows out of the ground state, though where the hole pulls an empty level down, electrons can drift into it. Charges are Bader's, from critic2, and count the hole's own. They're only a rough guide to a shift, since a hole makes its atom's basin swell, and the border between two atoms of one element moves easily. So a species' gain of Bader electrons overstates what the hole draws from the slab, most of all where its atom is bonded to the surface. A bond here is a distance within about 0.4 Å of the sum of two covalent radii.", "scale": "The calculation gives only differences, so each functional is made to match one measured line of each element, which no shift depends on: Al 2p3/2 at 72.7 eV from the Fermi level in aluminium (as given by Preobrajenski et al., 2021), with HSE06 made to match r²SCAN on AlCl3 gas instead; O 1s at 539.9 eV in H2O gas (as given by Ozaki et al., 2016); C 1s at 290.84 eV in CH4 gas (as given by Wang and Chong, 2025); Hf 4f7/2 at 14.2 eV from the Fermi level in hafnium (as given by the X-Ray Data Booklet), with HSE06 made to match r²SCAN on HfCl4 gas instead; F 1s at 694.31 eV in HF gas (as given by Beach, 1985). ", "known_errors": "Our lab check was on OH, water and small molecules on oxides, half of them on TiO₂. r²SCAN missed 14 measured shifts between two lines of one element in one sample by 0.30 eV on average, or 11% of their mean size (HSE06 by 0.31 eV and PBEsol by 0.29 eV), and by 1.1 at most, and had the right sign in 14 of the 14 of 0.2 eV or more. It missed 4 distances between lines of unlike elements by 0.34 eV on average, or 0.16% (HSE06 by 0.26 eV and PBEsol by 0.53 eV), and by 0.5 at most. That met our own marks. It had no case like this one, with such a species on this sort of substrate, so these values' errors may be larger. A transition metal's own line in a compound is less sure: r²SCAN missed 6 measured shifts of Ti, Cr, Fe and Co between gases by 0.45 eV on average, or 18% (HSE06 by 0.30 eV). The scale of Al and Hf is set in a metallic crystal, and carries over to other materials less well. On such scales r²SCAN's binding energies of gases were off from measurements by -0.1 to +0.1 eV for Sn, -1.2 to -0.3 eV for Ti, -1.1 to -0.3 eV for Cr, +0.3 to +0.4 eV for Fe and +0.2 to +0.9 eV for Co (at most 0.3%), and no other element was tested. A distance between such a line and another element's has that error too, and shifts between like compounds should be surer. On the molecules by which we chose the PAW files, r²SCAN's shifts differed on average from those of all-electron PySCF, whose whole core relaxes, by 0.15 eV for Al (6%; 6 molecules; 0.09 eV in the final-state part alone), 0.03 eV for O (2%; 8 molecules; 0.05 eV in the final-state part alone), 0.05 eV for C (1%; 10 molecules; 0.03 eV in the final-state part alone), 0.04 eV for Hf (2%; 3 molecules; 0.25 eV in the final-state part alone) and 0.03 eV for F (3%; 8 molecules; 0.01 eV in the final-state part alone). In tests on a few insulators and semiconductors, a line moved by 0.03 eV on average and 0.16 at most with the holes twice as far apart, at the same coverage (21 holes, in PBEsol); by 0.03 eV on average and 0.10 at most with a thicker slab (9 holes, in PBEsol); by 0.01 eV on average and 0.08 at most with a finer k-mesh (15 holes, in PBEsol); by 0.03 eV on average and 0.13 at most with a cutoff of 600 eV and exact projectors (9 holes, in r²SCAN). Between our thin slabs of one compound, the distance of the substrate's own lines from each other varies by up to about 0.4 eV (0.7 in SrTiO₃). No shift of a surface species from a free molecule was checked against measurements, and such a one also has the error of the face's vacuum level. The lines are for this coverage, and include the field of the species in the other cells. In three PBEsol tests outside metals, a quarter of the coverage moved a line by 0.14 to 0.37 eV, or 14 to 27% of the species' change to the vacuum level. A line also depends on its structure: bonds 0.02 Å shorter moved one molecule's Hf 4f by 0.22 eV.", "not_calculated": "The lines of 3 further sorts of atom in or beside the species.", "substrate": {"about": "Its own lines are of a hole on one atom near the clean slab's middle, which is only 5 Å under its outermost atoms, moved by their initial-state shifts to the mean of that element's atoms there.", "binding_energy_eV": {"Hf 4f7/2": {"r²SCAN": 23.8, "HSE06": 23.9, "PBEsol": 23.3}, "O 1s": {"r²SCAN": 537.84, "HSE06": 537.95, "PBEsol": 537.83}}, "standard_deviation_of_those_atoms'_levels_in_r²SCAN_eV": {"Hf": 0.08, "O": 0.21}, "electronic_permittivity_in_the_slab's_middle_in_r²SCAN": 4.4, "change_of_the_vacuum_level_from_the_clean_face's_in_r²SCAN_eV": -1.52}, "lines": [{"line": "Al 2p3/2", "atom": "Al1", "which_is": "Al in AlMe2(OiPr), bonded to O and 2 C, and to F of the surface", "atoms_like_it_with_itself": 1, "bond_lengths_ang": {"O": [1.93], "C": [1.94, 1.95], "surface F": [1.83]}, "height_over_the_clean_face's_outermost_heavy_atom_ang": 1.3, "binding_energy_eV": {"r²SCAN": 80.3, "HSE06": 80.32, "PBEsol": 80.11}, "shifts": [{"from": "free AlMe2(OiPr)'s Al bonded to O and 2 C", "eV": {"r²SCAN": 0.86, "HSE06": 0.89, "PBEsol": 0.73}, "initial-state_part_in_r²SCAN_eV": 1.79, "final-state_part_in_r²SCAN_eV": -0.93}], "in_r²SCAN": {"bader_charge_without_and_with_the_hole_e": [2.35, 2.54], "species'_gain_of_bader_electrons_with_the_hole": 0.15, "correction_for_the_hole's_images_already_included_eV": 2.89}}, {"line": "O 1s", "atom": "O2", "which_is": "O in AlMe2(OiPr), bonded to C and Al, and to Hf of the surface", "atoms_like_it_with_itself": 1, "bond_lengths_ang": {"C": [1.47], "Al": [1.93], "surface Hf": [2.03]}, "height_over_the_clean_face's_outermost_heavy_atom_ang": 1.4, "binding_energy_eV": {"r²SCAN": 539.25, "HSE06": 539.32, "PBEsol": 539.23}, "shifts": [{"from": "the substrate's own line", "eV": {"r²SCAN": 1.41, "HSE06": 1.37, "PBEsol": 1.4}, "initial-state_part_in_r²SCAN_eV": 0.58, "final-state_part_in_r²SCAN_eV": 0.83}, {"from": "free AlMe2(OiPr)'s O bonded to C and Al", "eV": {"r²SCAN": 2.45, "HSE06": 2.57, "PBEsol": 2.31}, "initial-state_part_in_r²SCAN_eV": 3.7, "final-state_part_in_r²SCAN_eV": -1.25}], "in_r²SCAN": {"bader_charge_without_and_with_the_hole_e": [-1.29, -0.77], "species'_gain_of_bader_electrons_with_the_hole": 0.21, "correction_for_the_hole's_images_already_included_eV": 2.89}}, {"line": "C 1s", "atom": "C3", "which_is": "C in AlMe2(OiPr), bonded to 3 H and C, and to Hf of the surface", "atoms_like_it_with_itself": 1, "bond_lengths_ang": {"H": [1.09, 1.09, 1.1], "C": [1.52], "surface Hf": [2.85]}, "height_over_the_clean_face's_outermost_heavy_atom_ang": 2.3, "binding_energy_eV": {"r²SCAN": 292.32, "HSE06": 292.41, "PBEsol": 292.22}, "shifts": [{"from": "free AlMe2(OiPr)'s C bonded to 3 H and C", "eV": {"r²SCAN": 2.03, "HSE06": 2.11, "PBEsol": 1.9}, "initial-state_part_in_r²SCAN_eV": 2.97, "final-state_part_in_r²SCAN_eV": -0.94}], "in_r²SCAN": {"bader_charge_without_and_with_the_hole_e": [-0.12, -1.16], "species'_gain_of_bader_electrons_with_the_hole": 0.1, "correction_for_the_hole's_images_already_included_eV": 2.99}}, {"line": "C 1s", "atom": "C4", "which_is": "C in AlMe2(OiPr), bonded to 3 H and Al", "atoms_like_it_with_itself": 2, "bond_lengths_ang": {"H": [1.09, 1.09, 1.1], "Al": [1.94]}, "height_over_the_clean_face's_outermost_heavy_atom_ang": 2.2, "binding_energy_eV": {"r²SCAN": 289.46, "HSE06": 289.54, "PBEsol": 289.5}, "shifts": [{"from": "free AlMe2(OiPr)'s C bonded to 3 H and Al", "eV": {"r²SCAN": -0.12, "HSE06": -0.07, "PBEsol": -0.18}, "initial-state_part_in_r²SCAN_eV": 0.8, "final-state_part_in_r²SCAN_eV": -0.92}], "in_r²SCAN": {"bader_charge_without_and_with_the_hole_e": [-0.74, -1.39], "species'_gain_of_bader_electrons_with_the_hole": 0.08, "range_of_the_like_atoms'_initial-state_shifts_from_this_one_eV": [0.0, 0.18], "correction_for_the_hole's_images_already_included_eV": 2.96}}, {"line": "C 1s", "atom": "C5", "which_is": "C in AlMe2(OiPr), bonded to H, O and 2 C", "atoms_like_it_with_itself": 1, "bond_lengths_ang": {"H": [1.09], "O": [1.47], "C": [1.51, 1.52]}, "height_over_the_clean_face's_outermost_heavy_atom_ang": 2.5, "binding_energy_eV": {"r²SCAN": 293.83, "HSE06": 293.96, "PBEsol": 293.74}, "shifts": [{"from": "free AlMe2(OiPr)'s C bonded to H, O and 2 C", "eV": {"r²SCAN": 1.93, "HSE06": 2.02, "PBEsol": 1.8}, "initial-state_part_in_r²SCAN_eV": 2.85, "final-state_part_in_r²SCAN_eV": -0.92}], "in_r²SCAN": {"bader_charge_without_and_with_the_hole_e": [0.43, -0.61], "species'_gain_of_bader_electrons_with_the_hole": 0.13, "correction_for_the_hole's_images_already_included_eV": 3.0}}, {"line": "C 1s", "atom": "C6", "which_is": "C in AlMe2(OiPr), bonded to 3 H and C", "atoms_like_it_with_itself": 1, "bond_lengths_ang": {"H": [1.09, 1.09, 1.09], "C": [1.51]}, "height_over_the_clean_face's_outermost_heavy_atom_ang": 3.9, "binding_energy_eV": {"r²SCAN": 291.93, "HSE06": 292.0, "PBEsol": 291.83}, "shifts": [{"from": "free AlMe2(OiPr)'s C bonded to 3 H and C", "eV": {"r²SCAN": 1.63, "HSE06": 1.69, "PBEsol": 1.51}, "initial-state_part_in_r²SCAN_eV": 2.41, "final-state_part_in_r²SCAN_eV": -0.78}], "in_r²SCAN": {"bader_charge_without_and_with_the_hole_e": [0.04, -1.11], "species'_gain_of_bader_electrons_with_the_hole": 0.11, "correction_for_the_hole's_images_already_included_eV": 3.17}}, {"line": "Hf 4f7/2", "atom": "Hf7", "which_is": "surface Hf bonded to 4 F and O, and to O and C of the species", "atoms_like_it_with_itself": 1, "bond_lengths_ang": {"F": [1.89, 2.1, 2.12, 2.21], "O": [2.04], "species O": [2.03], "species C": [2.85]}, "height_over_the_clean_face's_outermost_heavy_atom_ang": -0.2, "doubt": "Its energy was slow to settle, probably as electrons drifted into a level that the hole pulls down. So every functional's value may include some or all of that transfer, and a measured line may be split, or lie higher. ", "binding_energy_eV": {"r²SCAN": 24.99, "HSE06": 25.15, "PBEsol": 24.44}, "shifts": [{"from": "the substrate's own line", "eV": {"r²SCAN": 1.19, "HSE06": 1.25, "PBEsol": 1.15}, "initial-state_part_in_r²SCAN_eV": 0.65, "final-state_part_in_r²SCAN_eV": 0.54}], "in_r²SCAN": {"bader_charge_without_and_with_the_hole_e": [2.73, 2.9], "correction_for_the_hole's_images_already_included_eV": 2.71}}, {"line": "F 1s", "atom": "F8", "which_is": "surface F bonded to Hf, and to Al of the species", "atoms_like_it_with_itself": 1, "bond_lengths_ang": {"Hf": [2.16], "species Al": [1.83]}, "height_over_the_clean_face's_outermost_heavy_atom_ang": -0.5, "binding_energy_eV": {"r²SCAN": 693.01, "HSE06": 692.98, "PBEsol": 692.77}, "in_r²SCAN": {"bader_charge_without_and_with_the_hole_e": [-0.84, -0.06], "correction_for_the_hole's_images_already_included_eV": 2.64}}, {"line": "O 1s", "atom": "O9", "which_is": "surface O bonded to 2 Hf", "atoms_like_it_with_itself": 1, "bond_lengths_ang": {"Hf": [1.9, 1.97]}, "height_over_the_clean_face's_outermost_heavy_atom_ang": -3.5, "binding_energy_eV": {"r²SCAN": 536.83, "HSE06": 536.91, "PBEsol": 536.83}, "shifts": [{"from": "the substrate's own line", "eV": {"r²SCAN": -1.01, "HSE06": -1.04, "PBEsol": -1.0}, "initial-state_part_in_r²SCAN_eV": -0.89, "final-state_part_in_r²SCAN_eV": -0.12}], "in_r²SCAN": {"bader_charge_without_and_with_the_hole_e": [-1.19, -0.72], "correction_for_the_hole's_images_already_included_eV": 2.33}}, {"line": "O 1s", "atom": "O10", "which_is": "surface O bonded to 3 Hf", "atoms_like_it_with_itself": 1, "bond_lengths_ang": {"Hf": [2.03, 2.07, 2.11]}, "height_over_the_clean_face's_outermost_heavy_atom_ang": -3.2, "binding_energy_eV": {"r²SCAN": 537.62, "HSE06": 537.75, "PBEsol": 537.61}, "shifts": [{"from": "the substrate's own line", "eV": {"r²SCAN": -0.22, "HSE06": -0.2, "PBEsol": -0.22}, "initial-state_part_in_r²SCAN_eV": -0.22, "final-state_part_in_r²SCAN_eV": 0.0}], "in_r²SCAN": {"bader_charge_without_and_with_the_hole_e": [-1.26, -0.77], "correction_for_the_hole's_images_already_included_eV": 2.35}}], "agreement_of_the_functionals": {"shifts_whose_sign_they_agree_on": 9, "shifts_whose_sign_they_disagree_on": 0, "other_shifts_within_0.1_eV_of_zero_in_one_or_more": 1, "their_mean_span": "0.14 eV, or 11% of the shifts' mean size"}, "clean_face's_top_atoms'_binding_energies_in_r²SCAN_eV": ["F bonded to Hf, 0.0 Å deep: 690.96", "Hf bonded to 5 F and 3 O, 1.8 Å deep: 24.59", "O bonded to 3 Hf, 1.9 Å deep: 538.40", "F bonded to 2 Hf, 0.9 Å deep: 692.22", "F bonded to 3 Hf, 1.4 Å deep: 693.89", "Hf bonded to 5 F and 4 O, 2.1 Å deep: 25.17", "Hf bonded to 3 O and 4 F, 2.2 Å deep: 24.73", "Hf bonded to 3 F and 4 O, 2.7 Å deep: 24.60"], "structure": {"about": "In Å, with z along the outward normal. The atoms with lines are numbered, and the rest of the species and the slab's nearest atoms follow.", "cell_ang": [[11.87, 0.0, 0.0], [-4.945, 11.033, 0.0], [0.0, 0.0, 26.0]], "atoms": ["Al1 0.00 0.00 0.00", "O2 1.80 0.67 0.11", "C3 4.07 0.68 0.97", "C4 -1.11 1.34 0.85", "C5 2.66 0.14 1.18", "C6 2.09 0.56 2.51", "Hf7 2.83 1.39 -1.49", "F8 0.00 0.09 -1.83", "O9 4.16 1.37 -4.88", "O10 1.13 2.84 -4.54", "C 0.10 -1.89 0.46", "H 0.27 -2.05 1.53", "H 0.89 -2.44 -0.07", "H -0.84 -2.38 0.22", "H -2.17 1.16 0.67", "H -0.90 2.35 0.50", "H -0.96 1.33 1.93", "H 2.73 0.18 3.31", "H 1.09 0.15 2.66", "H 2.04 1.64 2.59", "H 2.65 -0.94 1.07", "H 4.53 0.33 0.03", "H 4.11 1.77 1.03", "H 4.73 0.29 1.74", "F 3.42 3.11 -0.97", "Hf 5.82 0.88 -4.09", "Hf 4.17 1.47 -6.85", "Hf 0.28 4.62 -4.05", "O 2.21 0.72 -3.32", "Hf 0.25 1.18 -3.68", "F 1.00 2.31 -1.95", "Hf 1.12 2.67 -6.64", "F 4.79 1.23 -2.26", "F 3.19 -0.79 -1.63", "F -1.09 2.90 -3.64", "O 6.31 1.01 -6.16", "O 0.61 4.74 -6.17", "O -0.22 1.06 -5.78", "F -1.86 0.52 -3.53", "F -2.49 2.37 -1.60", "F 4.63 -0.94 -3.69", "F 1.32 -2.58 -2.67", "F -1.45 -2.33 -2.42", "O 0.57 -0.87 -4.30", "O 2.16 0.87 -6.67", "F -2.80 -0.68 -1.25", "F 1.93 4.71 -2.70", "F 2.48 -4.39 -1.29"]}, "run_times": ["the ground state of a slab in VASP, in PBEsol and then r²SCAN and then HSE06, with its answer to a field (152 atoms): 6,901 s on 16 vCPUs (AMD EPYC).", "a core hole of a slab in VASP, in PBEsol and then r²SCAN and then HSE06, 10 runs (152 atoms): 2,897 to 4,969 s each on 16 vCPUs (AMD EPYC, Intel Xeon)."]}